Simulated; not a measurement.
{"property": "hyperfine couplings of a paramagnetic defect, as ESR and ENDOR would see them", "host": "hafnon, HfSiO₄", "formula": "HfSiO4", "defect": "La on a site of Hf next to a vacancy of O", "symbol": "La_Hf–v_O", "charge": -2, "spin_S": "1/2", "method": "Every coupling is calculated by DFT, and not measured, in the plane-wave PAW program VASP 6.6.1 (a patched build), with the tensors as in Szász, Hornos, Marsman and Gali (Phys. Rev. B 88, 075202). Each is under its method's name: the screened hybrid HSE06; DD-PBE0, an unscreened hybrid with a share of 1/ε∞ = 0.269 of exact exchange (with ε∞ from r²SCAN in our DFT code); the meta-GGA r²SCAN; or the GGA PBEsol. With less exact exchange a trapped carrier tends to spread further. The cell has 180 sites, on r²SCAN's lattice from our DFT code, with the Γ point alone, a cutoff of 400 eV and the PAW files Hf_sv, La_GW, O and Si_GW. The starting structure and the spin came from an earlier search over sites, shapes and spins, in r²SCAN and HSE06 in our DFT code. HSE06 relaxed it at that spin, aiming at forces under 0.05 eV/Å. Each method was then made self-consistent at that one structure and spin, from HSE06's orbitals. The contact term includes VASP's perturbative term for the core's polarisation at O, which VASP finds with a GGA's potential in every method. It leaves out the frozen core's polarisation at Hf, La and Si. No quadrupole coupling is given for La and Hf, as the field gradient there depends too much on the PAW file or on spin–orbit coupling. The calculation is scalar-relativistic, with no spin–orbit coupling, and so has no g shift and no orbital term. It has no vibrations either. Nuclear spins, moments and abundances are from EasySpin's table, after Stone (IAEA INDC(NDS)-0658 and 0650).", "lab_check": "Couplings of a host's own d metal, or of a guest like it, with spin in its d shell are hardly checked, and may be as poor as those of other transition metals. For transition-metal guests' own nuclei, the method missed its check against 28 measured couplings: HSE06's median error in a coupling's size was 39%, with 8 within 30%. DD-PBE0's was 39%, r²SCAN's 51% and PBEsol's 48%. Even the 16 d³ and d⁵ ions of V to Fe, which have little orbital moment, were all too small in size in HSE06, by 30 to 57%. The 5 d⁷ and d⁸ ions of Co, Ni and Cu, whose orbital term is left out, were all too large, by 15 to 216%. For nuclei other than transition-metal guests' own, the method passed its check against 73 measured couplings of 45 centres: HSE06's median error in a coupling's size was 7%, with 65 within 30%. DD-PBE0's was 7%, r²SCAN's 10% and PBEsol's 19%. HSE06's median error in 16 measured quadrupole couplings' sizes was 8%, and 58 of 71 centres had the point group of their source's model. Signs weren't checked, and many of the measured values were read from abstracts or from others' tables. Another 8 measured centres have no finished calculation.", "known_error": "In tests in HSE06 on a few centres, the largest coupling of the atom with the most spin changed by up to 7% in a cell twice as large (5 centres, in SiC, AlN, Si₃N₄ and HfO₂), by up to 3% with a higher cutoff and finer grids (9 centres), and by under 1% when relaxed further (10). In the first two of those tests, weaker couplings changed by up to 11% and 6%. All of those were at the Γ point. For five more centres in smaller cells of InGaZnO₄, In₂O₃ and ZnO, three of them at a mean-value point, the higher cutoff and finer grids changed none by over 4%. In narrower gaps the spin reaches further, and the errors are larger: for Se⁺ in Si, in PBEsol, 512 sites on a mesh changed the nearest Si's coupling by about 20%, and a weaker one by over a factor of two. Each PAW file was tested on a few small radicals or free ions, against all-electron X2C in PySCF in the same functional, with the coupling's operator by our own code. Each isotope below has VASP's error in a for the worst test with s-like spin, and for the worst with pure p or d spin, whose a comes from polarisation alone, where there was such a test. Those errors are percentages of the all-electron HSE06 value, and a positive one lies on the side away from zero. With p or d spin, much of r²SCAN's and PBEsol's difference from HSE06 in a is this error in the core's treatment, so b and the atoms' spins compare the functionals more fairly. The field gradients weren't tested in that way. Quadrupole couplings of B, Zn, Ga, Ge and In may be somewhat off. Searching 61 defects again, with three times the random moves, found a lower state at 7 of their 183 stable charges (4%).", "definitions": "Couplings are for H = S·A·I, with the state's whole spin S, and include the sign of the isotope's magnetic moment. The isotropic part a is the contact term. The axial part b is half of the dipolar principal value of largest size, so an axial tensor has a + 2b along its axis and a − b across it. At g = 2, 28.0 MHz splits a line by 1 mT. Vzz is the electric field gradient's principal value of largest size, and η is |Vxx − Vyy|/|Vzz|. In the methods other than HSE06, b and Vzz are from the principal values whose axes lie nearest to HSE06's. An atom's spin is the net spin, in electrons, of all the space that is nearer to it than to any other atom, so a vacancy's is shared among its neighbours. The parts by angular momentum are those within its PAW sphere, which misses much of a diffuse orbital and can take in some of a neighbour's. Places are in Å from the defect's middle. They and the axes are in the Cartesian frame of the primitive cell below. A small v is a vacancy.", "notes": ["Spin lies in the d shell of Hf. Except in high-spin d⁵ and octahedral d³, the missing orbital term can change its couplings by up to a factor of three, or even their sign."], "structure_in_HSE06": {"in_words": "One La lies 0.34 Å from an 8-fold site of Hf, with 7 O at 2.32 to 2.62 Å. A 3-fold site of O is empty, 1.78 Å from the La.", "atoms_as_element_x_y_z_spin": ["La 0.00 0.87 0.19 0.16", "Si 0.00 -1.88 -1.19 0.14", "O 2.26 1.23 0.60 0.00", "O -2.26 1.23 0.60 0.00", "Hf 0.00 -2.15 1.78 0.40", "O 0.00 -3.26 -0.20 0.01", "O 0.01 -0.13 2.37 0.05", "O 1.31 1.25 -1.88 0.03", "O -1.31 1.25 -1.88 0.03", "O -0.01 3.36 -0.15 0.00", "O 0.01 2.45 2.28 0.01", "O -1.21 -2.15 -2.38 0.02", "O 1.21 -2.15 -2.38 0.02", "O 2.09 -2.06 1.33 0.02", "O -2.09 -2.07 1.33 0.02"]}, "spin_on_all_atoms_by_element": {"HSE06": {"Hf": 0.42, "La": 0.16, "O": 0.25, "Si": 0.16}, "DD-PBE0": {"Hf": 0.42, "La": 0.16, "O": 0.25, "Si": 0.16}, "r²SCAN": {"Hf": 0.42, "La": 0.18, "O": 0.25, "Si": 0.15}, "PBEsol": {"Hf": 0.39, "La": 0.19, "O": 0.26, "Si": 0.16}}, "isotopes": {"¹³⁹La": {"I": "7/2", "γ/2π_MHz/T": 6.061, "Q_barn": 0.2, "natural_abundance_percent": 99.91, "tests_on_radicals": {"with pure d spin": "none", "with s-like spin": {"all_electron_a_in_HSE06_MHz": 2920, "VASP's_error_percent": {"HSE06": -8, "r²SCAN": -11, "PBEsol": -17}}, "VASP's_error_in_b_in_HSE06_percent": -2}}, "¹⁷⁷Hf": {"I": "7/2", "γ/2π_MHz/T": 1.728, "Q_barn": 3.37, "natural_abundance_percent": 18.6, "tests_on_radicals": {"with pure d spin": "none", "with s-like spin": {"all_electron_a_in_HSE06_MHz": 511, "VASP's_error_percent": {"HSE06": 10, "r²SCAN": 10, "PBEsol": 12}}, "VASP's_error_in_b_in_HSE06_percent": -7}}, "²⁹Si": {"I": "1/2", "γ/2π_MHz/T": -8.465, "natural_abundance_percent": 4.6832, "tests_on_radicals": {"with s-like spin": {"all_electron_a_in_HSE06_MHz": -416, "VASP's_error_percent": {"HSE06": 1, "r²SCAN": -5, "PBEsol": 2}}, "with pure p spin": {"all_electron_a_in_HSE06_MHz": -145, "VASP's_error_percent": {"HSE06": 3, "r²SCAN": -15, "PBEsol": 8}}, "VASP's_error_in_b_in_HSE06_percent": -1}}, "¹⁷O": {"I": "5/2", "γ/2π_MHz/T": -5.774, "Q_barn": -0.0256, "natural_abundance_percent": 0.038, "tests_on_radicals": {"with s-like spin": {"all_electron_a_in_HSE06_MHz": -275, "VASP's_error_percent": {"HSE06": 3, "r²SCAN": 15, "PBEsol": 6}}, "with pure p spin": {"all_electron_a_in_HSE06_MHz": -58.8, "VASP's_error_percent": {"HSE06": 5, "r²SCAN": 69, "PBEsol": 19}}, "VASP's_error_in_b_in_HSE06_percent": 2}}}, "about_the_shells": "No symmetry was imposed on the runs. The approximate point group has those of the crystal's operations that keep the nearby atoms within 0.07 Å (0.2 Å in a flexible network, if its bonds match), and the main spins and their couplings within 15%, in HSE06 or on a mesh if one was run. Spins and tensors are averaged over it, since the supercell and its k-point often have less symmetry than the defect. Where they split like nuclei by more than that, the group found is too low. A shell is the nuclei of one element that lie about as far from the defect's middle and whose principal values match within about 5% of the largest, by symmetry or by chance. Its values are their mean, and its place, neighbours and axis are those of one of them. Only the defect's own atoms, those with the most spin and the most strongly coupled are given, and none that lies nearly as close to the defect's image in the next cell. The values are for one frozen structure, whose spin can be gathered on fewer atoms than ESR finds. A real centre that hops or tunnels between like distortions shows their average, and one on another of the host's sites may differ.", "approximate_point_group": "Cs", "shells": [{"nucleus": "¹³⁹La", "count": 1, "role": "the defect's own", "place_Å": "0.00 0.87 0.19", "from_the_nearest_atom_with_the_most_spin_Å": 3.41, "neighbours": "7 O at 2.32 to 2.62 Å", "spin_on_each_atom": {"HSE06": 0.164, "DD-PBE0": 0.162, "r²SCAN": 0.177, "PBEsol": 0.186}, "spin_in_its_sphere_in_HSE06": {"s": 0.001, "p": 0.005, "d": 0.069, "f": 0.034}, "isotropic_a_MHz": {"HSE06": -35.8, "DD-PBE0": -39.2, "r²SCAN": -4.25, "PBEsol": -14.7}, "axial_b_MHz": {"HSE06": -10.1, "DD-PBE0": -9.96, "r²SCAN": -11.0, "PBEsol": -13.1}, "principal_values_in_HSE06_MHz": [-55.9, -33.0, -18.4], "axis_of_b_in_HSE06": "1.00 0.00 0.00"}, {"nucleus": "¹⁷⁷Hf", "count": 1, "role": "the one with the most spin in HSE06", "place_Å": "0.00 -2.15 1.78", "neighbours": "7 O at 2.10 to 2.28 Å", "spin_on_each_atom": {"HSE06": 0.399, "DD-PBE0": 0.402, "r²SCAN": 0.386, "PBEsol": 0.336}, "spin_in_its_sphere_in_HSE06": {"s": 0.007, "p": 0.008, "d": 0.301}, "isotropic_a_MHz": {"HSE06": 167, "DD-PBE0": 168, "r²SCAN": 168, "PBEsol": 154}, "axial_b_MHz": {"HSE06": 13.8, "DD-PBE0": 14.0, "r²SCAN": 12.0, "PBEsol": 13.8}, "principal_values_in_HSE06_MHz": [194, 159, 147], "axis_of_b_in_HSE06": "0.00 -0.66 0.75"}, {"nucleus": "²⁹Si", "count": 1, "place_Å": "0.00 -1.88 -1.19", "from_the_nearest_atom_with_the_most_spin_Å": 2.99, "neighbours": "3 O at 1.70 to 1.72 Å", "spin_on_each_atom": {"HSE06": 0.135, "DD-PBE0": 0.136, "r²SCAN": 0.131, "PBEsol": 0.136}, "spin_in_its_sphere_in_HSE06": {"s": 0.009, "p": 0.012, "d": 0.014}, "isotropic_a_MHz": {"HSE06": -80.2, "DD-PBE0": -80.9, "r²SCAN": -67.6, "PBEsol": -90.8}, "axial_b_MHz": {"HSE06": -11.9, "DD-PBE0": -12.1, "r²SCAN": -12.5, "PBEsol": -9.22}, "principal_values_in_HSE06_MHz": [-104, -73.6, -62.9], "axis_of_b_in_HSE06": "0.00 0.92 -0.39"}, {"nucleus": "¹⁷O", "count": 2, "place_Å": "1.21 -2.15 -2.38", "from_the_nearest_atom_with_the_most_spin_Å": 4.34, "neighbours": "1 Si at 1.72 Å and 2 Hf at 2.07 to 2.19 Å", "spin_on_each_atom": {"HSE06": 0.019, "DD-PBE0": 0.019, "r²SCAN": 0.019, "PBEsol": 0.018}, "spin_in_its_sphere_in_HSE06": {"s": 0.002, "p": 0.009}, "isotropic_a_MHz": {"HSE06": -23.2, "DD-PBE0": -23.5, "r²SCAN": -23.6, "PBEsol": -21.7}, "core's_part_of_a_in_HSE06_MHz": 1.25, "axial_b_MHz": {"HSE06": -2.41, "DD-PBE0": -2.47, "r²SCAN": -2.44, "PBEsol": -2.04}, "principal_values_in_HSE06_MHz": [-28.0, -21.0, -20.5], "axis_of_b_in_HSE06": "-0.50 0.68 0.54", "quadrupole_coupling_eQVzz/h_MHz": {"HSE06": 2.52, "DD-PBE0": 2.51, "r²SCAN": 2.28, "PBEsol": 2.22}, "η_in_HSE06": 0.81}, {"nucleus": "¹⁷O", "count": 1, "place_Å": "0.00 -3.26 -0.20", "from_the_nearest_atom_with_the_most_spin_Å": 2.28, "neighbours": "1 Si at 1.70 Å and 2 Hf at 2.09 to 2.28 Å", "spin_on_each_atom": {"HSE06": 0.006, "DD-PBE0": 0.006, "r²SCAN": 0.007, "PBEsol": 0.008}, "spin_in_its_sphere_in_HSE06": {"s": -0.002, "p": -0.004}, "isotropic_a_MHz": {"HSE06": 14.4, "DD-PBE0": 14.9, "r²SCAN": 12.5, "PBEsol": 8.59}, "core's_part_of_a_in_HSE06_MHz": -0.43, "axial_b_MHz": {"HSE06": 0.8, "DD-PBE0": 0.81, "r²SCAN": 0.55, "PBEsol": 0.59}, "principal_values_in_HSE06_MHz": [16.0, 14.3, 13.0], "quadrupole_coupling_eQVzz/h_MHz": {"HSE06": -2.46, "DD-PBE0": -2.46, "r²SCAN": -2.29, "PBEsol": -2.08}, "η_in_HSE06": 0.68}, {"nucleus": "¹⁷O", "count": 2, "place_Å": "-1.31 1.25 -1.88", "from_the_nearest_atom_with_the_most_spin_Å": 5.16, "neighbours": "1 Si at 1.62 Å, 1 Hf at 2.08 Å and 1 La at 2.48 Å", "spin_on_each_atom": {"HSE06": 0.027, "DD-PBE0": 0.028, "r²SCAN": 0.027, "PBEsol": 0.027}, "spin_in_its_sphere_in_HSE06": {"s": 0.001, "p": 0.009}, "isotropic_a_MHz": {"HSE06": -9.07, "DD-PBE0": -9.15, "r²SCAN": -9.81, "PBEsol": -8.51}, "core's_part_of_a_in_HSE06_MHz": 1.44, "axial_b_MHz": {"HSE06": -2.12, "DD-PBE0": -2.17, "r²SCAN": -2.19, "PBEsol": -1.84}, "principal_values_in_HSE06_MHz": [-13.3, -7.01, -6.87], "axis_of_b_in_HSE06": "-0.35 0.94 -0.01", "quadrupole_coupling_eQVzz/h_MHz": {"HSE06": -3.97, "DD-PBE0": -3.98, "r²SCAN": -3.78, "PBEsol": -3.59}, "η_in_HSE06": 0.08}, {"nucleus": "¹⁷⁷Hf", "count": 1, "place_Å": "-0.01 -5.31 0.21", "from_the_nearest_atom_with_the_most_spin_Å": 3.54, "neighbours": "8 O at 2.09 to 2.35 Å", "spin_on_each_atom": {"HSE06": 0.001, "DD-PBE0": 0.001, "r²SCAN": 0.001, "PBEsol": 0.002}, "isotropic_a_MHz": {"HSE06": 10.6, "DD-PBE0": 10.4, "r²SCAN": 10.5, "PBEsol": 12.7}, "axial_b_MHz": {"HSE06": -0.35, "DD-PBE0": -0.35, "r²SCAN": -0.33, "PBEsol": -0.27}, "principal_values_in_HSE06_MHz": [11.0, 10.8, 9.88], "axis_of_b_in_HSE06": "0.00 -0.62 0.78"}, {"nucleus": "¹⁷O", "count": 1, "place_Å": "0.01 2.45 2.28", "from_the_nearest_atom_with_the_most_spin_Å": 4.63, "neighbours": "1 Si at 1.60 Å, 1 Hf at 2.06 Å and 1 La at 2.62 Å", "spin_on_each_atom": {"HSE06": 0.007, "DD-PBE0": 0.007, "r²SCAN": 0.006, "PBEsol": 0.006}, "spin_in_its_sphere_in_HSE06": {"s": 0.001, "p": 0.003}, "isotropic_a_MHz": {"HSE06": -7.42, "DD-PBE0": -7.41, "r²SCAN": -6.59, "PBEsol": -6.93}, "core's_part_of_a_in_HSE06_MHz": 0.4, "axial_b_MHz": {"HSE06": -0.79, "DD-PBE0": -0.8, "r²SCAN": -0.73, "PBEsol": -0.68}, "principal_values_in_HSE06_MHz": [-9.0, -6.66, -6.6], "axis_of_b_in_HSE06": "0.00 0.78 0.63", "quadrupole_coupling_eQVzz/h_MHz": {"HSE06": -3.58, "DD-PBE0": -3.59, "r²SCAN": -3.37, "PBEsol": -3.23}, "η_in_HSE06": 0.04}], "agreement_between_methods": {"about": "Each is against HSE06. The overlap is 1 − Σ|s − s′|/Σ(|s| + |s′|) over all atoms, and is 1 where their spins are the same. The counts and the mean are over the shells above that have a principal value of 5 MHz or more in HSE06, and the mean is of the changes' sizes, in the principal value whose axis lies nearest to that of HSE06's largest. DD-PBE0 has nearly HSE06's share of exact exchange in this host, so their agreement is little test.", "DD-PBE0": {"overlap_of_the_atoms'_spins": 0.99, "shells_with_the_same_sign_of_a": "8 of 8", "same_strongest_shell": true, "mean_change_in_the_largest_principal_value_percent": 2}, "r²SCAN": {"overlap_of_the_atoms'_spins": 0.97, "shells_with_the_same_sign_of_a": "8 of 8", "same_strongest_shell": true, "mean_change_in_the_largest_principal_value_percent": 13}, "PBEsol": {"overlap_of_the_atoms'_spins": 0.92, "shells_with_the_same_sign_of_a": "8 of 8", "same_strongest_shell": true, "mean_change_in_the_largest_principal_value_percent": 15}}, "host_crystal": {"space_group": "I4_1/amd", "primitive_cell_Å": ["3.2906 3.2906 2.9854", "-3.2906 -3.2906 2.9854", "3.2906 -3.2906 -2.9854"], "supercell_matrix": [[3, 1, 1], [-1, 0, 2], [-2, -3, -2]], "nearest_image_Å": 13.7}, "run_times": ["a rough start in PBEsol or PBEsol+U, an HSE06 relaxation, and the couplings in HSE06 and then in the three other methods, in VASP (179 atoms): 26,886 s on 16 vCPUs (AMD EPYC)."]}